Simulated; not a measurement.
{"step": "cyclo[CH(SiCl2)CHCHCHCH]* → (Cp)* + SiCl2*", "abbreviations": {"Cp": "cyclopentadienyl, C5H5"}, "face": "tetragonal MoSi₂(110)", "about": "Part of a network of reactions for the thermal atomic layer deposition of MoSi2 on itself. The slab was cut from the crystal at rev-vdW-DF2's lattice (a = 3.215, c = 7.867 Å), and is 6.8 Å thick, with its lowest 50% of atoms held and Mo and Si outermost. In rev-vdW-DF2 its surface energy is 8% above that of the lowest face that was tried, (112), at chemical potentials midway between those of the film's equilibria with its two neighbouring solids. In rev-vdW-DF2's tests of this slab with Cl, CO and an adatom, a finer k-mesh than the energies' moved an energy of adsorption by up to 0.005 eV (0.2%), a wider cell (where the site was the same) by 0.007 eV (0.3%), and more held layers by 0.04 eV (2.1%), where the percentages are of those energies' mean size. The film is taken to be this form of the crystal, though it may grow in another, or be amorphous.", "method": "Plane-wave PAW DFT in our DFT code. rev-vdW-DF2 made the structures and vibrations, from starts that learned potentials proposed, and r²SCAN+rVV10, optB88-vdW and RPBE are single points on those structures. optB88-vdW is close kin to rev-vdW-DF2, so their agreement shows little, and RPBE has no dispersion, so it binds large fragments too weakly. A star marks what is adsorbed. Each fragment is alone in its cell on a clean face, where a film that grows is crowded and rough. Energies are electronic, with no zero-point energy unless they say so. The slab is Mo28Si56, with its lowest 42 atoms held, in a cell of 1.25 nm² by 25 Å, with a dipole correction. Its k-mesh is 2×2 shifted for structures and 3×3 for energies, which are extrapolated from a Gaussian smearing of 0.2 eV. Each energy had a search for lower electronic states. rev-vdW-DF2's also tested for a magnet, and the other methods have spin only where it found one. Wavenumbers are with the slab held still, so by the reduced mass the stretch of a bond to one of its atoms is too low, by up to about half where that atom is much the lighter. Reactants and products are each at their lowest found, and apart, from runs that aren't among those timed here. Atoms count as bonded within 1.22 times the sum of their covalent radii plus 0.1 Å, and hollows of different stacking aren't told apart.", "search": "The learned potential PET-MAD began 18 scans and 40 guesses with the bonds half made, and refined the lowest, which it also tried at 24 other places. Another learned potential climbed from 32 copies of the lowest tops. DFT tried 3 of the lowest paths, and a lower one may exist. Moves between sites and conformers are taken to be faster than the step. One calculator jumped between all these structures, which is the likely cause of any warning on its trajectory's energy.", "known_errors": ["Against 15 barriers of small molecules on Ru, Rh, Ir and NiAl, derived from measurements (three are those of functionals that match molecular beams, one of them RPBE), the mean absolute error was 0.41 eV (46% of the mean size) in rev-vdW-DF2, 0.50 (55%) in r²SCAN+rVV10, 0.35 (39%) in optB88-vdW and 0.16 (18%) in RPBE. On average rev-vdW-DF2 put the 7 from the gas 0.56 eV (77%) too low, the 5 splittings on the surface 0.29 eV (31%) too low and the 3 recombinations 0.28 eV (22%) too high. In rev-vdW-DF2, 29 differences between them of over 0.2 eV (0.87 on average) were 58% off, and 86% had the right sign. So rev-vdW-DF2 missed our pass mark (0.2 eV and 25%, with differences under 50% off and 85% right in sign). RPBE met it. Trends between faces are barely tested. No measured case had a halogen, a precursor or a large ligand, or was on Mo or a silicide.", "A random 162 steps were searched again on PET-MAD alone, about three times as hard and from another seed. In rev-vdW-DF2 its top was over 0.1 eV lower (about 14% of a typical barrier) in 24, and that much higher in 11. Only 10 of the lower ones were converged saddles that lead to the products, and those were at most 0.5 eV lower.", "As a test of the program alone, VASP made r²SCAN+rVV10 single points on the same structures for 1099 steps of smaller fragments without spin. Its barriers differed from our DFT code's by a mean 0.004 eV (0.6% of their mean size), and by at most 0.03."], "outcome": "The top is a saddle that was converged on DFT's forces, with a negative curvature along its mode. DFT relaxations from its two sides gave the structures before and after it. Those could stop at 0.05 eV/Å, so either may be a shelf and no true minimum.", "top_above_the_reactants_eV": {"rev-vdW-DF2": 1.17, "r²SCAN+rVV10": 1.27, "optB88-vdW": 1.01, "RPBE": 0.74, "range": "0.53 eV, 51% of their mean size (0.26 eV without RPBE)"}, "reaction_energy_eV": {"rev-vdW-DF2": 0.55, "r²SCAN+rVV10": 0.45, "optB88-vdW": 0.58, "RPBE": 0.41, "range": "0.17 eV, 34% of their mean size (0.13 eV without RPBE)", "signs": "agree"}, "rates": {"about": "By transition-state theory, at kT/h over the highest in free energy of the top and the two sides, with no tunnelling, diffusion or count of equivalent paths. Where two fragments meet, a constant is per site, and is to be multiplied by both coverages. The adsorbate's atoms vibrate harmonically on a rigid slab, with imaginary modes and those under 50 cm⁻¹ raised to that, which understates the entropy of what is loosely bound.", "°C": [200, 300, 400], "forward": {"rev-vdW-DF2_zero_point_change_to_the_top_eV": -0.02, "rev-vdW-DF2_prefactor_over_the_top_at_300_°C_per_s": "4.2e+14", "log10_rate_constant_per_s": {"rev-vdW-DF2": [2.3, 4.5, 6.1], "r²SCAN+rVV10": [1.2, 3.7, 5.4], "optB88-vdW": [4.0, 5.9, 7.3], "RPBE": [6.9, 8.3, 9.4], "range": [5.7, 4.6, 4.0], "range_without_RPBE": [2.8, 2.2, 1.9]}}, "backward": {"rev-vdW-DF2_zero_point_change_to_the_top_eV": -0.03, "rev-vdW-DF2_prefactor_over_the_top_at_300_°C_per_s": "1.6e+14", "log10_rate_constant_per_s": {"rev-vdW-DF2": [7.8, 9.0, 9.8], "r²SCAN+rVV10": [5.7, 7.2, 8.3], "optB88-vdW": [9.8, 10.6, 11.2], "RPBE": [10.9, 11.5, 12.0], "range": [5.2, 4.3, 3.7], "range_without_RPBE": [4.1, 3.4, 2.9]}}}, "in_rev-vdW-DF2": {"apart": {"cyclo[CH(SiCl2)CHCHCHCH]*": "Si to 1 Mo and 1 Si; Cl to 1 Mo; C to 1 Si (×2); C to 1 Mo (×2)", "(Cp)*": "C to 1 Mo (×3); C to 1 Si (×2)", "SiCl2*": "Cl to 1 Mo; Si to 2 Mo and 2 Si"}, "along_the_path": {"before": {"eV_against_the_top_on_the_structures_mesh": -0.59, "parting_Si2–C4_Å": 1.95, "bonded": "Si to 1 Mo; C to 1 Mo (×2)"}, "top": {"eV_against_the_top_on_the_structures_mesh": 0.0, "parting_Si2–C4_Å": 2.83, "bonded": "Si to 1 Mo; C to 1 Mo"}, "after": {"eV_against_the_top_on_the_structures_mesh": -0.06, "parting_Si2–C4_Å": 3.5, "bonded": "Si to 1 Mo and 2 Si; C to 1 Mo"}}, "at_the_top": {"bonds_to_the_slab_Å": {"Si2–Mo(s)": [2.39], "C10–Mo(s)": [2.42]}, "own_bonds_Å": {"Cl1–Si2": 2.09, "Si2–Cl3": 2.11, "C4–C6": 1.43, "C6–C8": 1.39, "C8–C10": 1.45, "C4–C12": 1.4, "C10–C12": 1.45}, "bader_charge_e": -0.49, "bader_charges_e": {"Cl1": -0.74, "Si2": 1.36, "Cl3": -0.74, "C4": -0.11, "C6": -0.06, "C8": -0.08, "C10": -0.22, "C12": -0.08}, "work_function_eV": {"clean": 4.45, "with_it": 4.79}, "d_band_centre_of_the_bonded_atoms_when_clean_eV": -0.11, "largest_move_of_a_slab_atom_Å": 0.11, "wavenumbers_cm-1": "60i 28 48 56 78 96 123 130 136 154 166 241 252 465 502 577 585 660 721 749 796 813 851 876 979 984 1035 1053 1100 1227 1293 1349 1393 1430 3063 3095 3100 3112 3134", "structure_Å": "Cl1 0.00 0.00 3.58; Si2 1.61 0.24 2.26; Cl3 3.16 -0.68 3.35; C4 2.23 2.76 3.39; H5 2.47 1.87 3.97; C6 0.95 3.40 3.33; H7 0.01 2.98 3.68; C8 1.13 4.65 2.75; H9 0.36 5.42 2.67; C10 2.52 4.83 2.40; H11 3.02 5.80 2.51; C12 3.18 3.61 2.82; H13 4.26 3.46 2.82; Mo(s) 1.56 0.59 -0.10; Mo(s) 2.42 5.00 -0.01"}}, "run_times": ["a search for a fragment's poses with the learned potential PET-MAD (97 atoms): 885 s on 16 vCPUs (Intel Xeon).", "a search for a step's saddles with the learned potential PET-MAD (97 atoms): 915 s on 16 vCPUs (Intel Xeon).", "rev-vdW-DF2 search for a saddle and its ends in our DFT code, with the learned potential PET-MAD choosing the steps, 2 runs (97 atoms): 263 to 781 s each on 16 vCPUs (AMD EPYC, Intel Xeon).", "rev-vdW-DF2 relaxation of a slab in our DFT code (84 atoms): 23 s on 16 vCPUs (AMD EPYC).", "rev-vdW-DF2 single point on a slab in our DFT code, with a search for lower electronic states, 3 runs (84 to 97 atoms): 23 to 623 s each on 16 vCPUs (AMD EPYC, Intel Xeon).", "r²SCAN+rVV10 single point on a slab in our DFT code, with a search for lower electronic states, 2 runs (84 to 97 atoms): 89 to 523 s each on 16 vCPUs (AMD EPYC, Intel Xeon).", "optB88-vdW single point on a slab in our DFT code, with a search for lower electronic states, 2 runs (84 to 97 atoms): 34 to 91 s each on 16 vCPUs (AMD EPYC, Intel Xeon).", "RPBE single point on a slab in our DFT code, with a search for lower electronic states, 2 runs (84 to 97 atoms): 37 to 57 s each on 16 vCPUs (AMD EPYC, Intel Xeon).", "searches for saddles and their ends with a learned potential, and not DFT (97 atoms): 20 s on one shared H100.", "rev-vdW-DF2 force constants of an adsorbate by finite differences in our DFT code, 3 runs (97 atoms): 518 to 722 s each on 16 vCPUs (AMD EPYC, Intel Xeon)."]}